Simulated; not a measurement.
{"formula": "BaHfSe2S", "space_group": "P4/mmm", "property": "electric field gradients and quadrupole couplings", "method": {"name": "r²SCAN+rVV10", "program": "dft", "known_error": "In our tests on 74 crystals, 83 quadrupole couplings of various elements lay typically 10% from the measured ones, and within 25% four times in five, though small ones can be far off."}, "notes": ["The gradients are for atoms at rest. Vzz is the tensor's principal value of largest size. A coupling is the size of eQVzz/h, for the isotope's tabulated quadrupole moment Q (Stone, IAEA, INDC(NDS)-0833, 2021).", "Spin–orbit coupling is left out, which can move the gradients at and beside Hf. In our tests it moved some heavy elements' by next to nothing, and Bi's in Bi₂Se₃ by over half.", "The remaining notes are on the crystal's structure and ground state.", "With spin–orbit coupling a gap in r²SCAN+rVV10 is usually too narrow, so it needn't be nearer the real one than the gap without."], "caution": "Some of these results are doubtful; see the notes after them.", "structure": {"cell": {"a": 5.226, "c": 4.934}, "sites": [["Ba", "1a", 0, 0, 0], ["Hf", "1d", 0.5, 0.5, 0.5], ["Se", "2e", 0, 0.5, 0.5], ["S", "1c", 0.5, 0.5, 0]], "relaxed_in": "r²SCAN+rVV10", "starting_structure": "a calculated one from the Alexandria database"}, "values": {"sites": {"Ba": {"Vzz_1e21_V_per_m2": -0.49, "asymmetry": 0.0, "isotope": "137Ba", "quadrupole_coupling_size_MHz": 2.78, "highest_NQR_line_MHz": 1.39}, "Hf": {"Vzz_1e21_V_per_m2": -14.4, "asymmetry": 0.0, "isotope": "177Hf", "quadrupole_coupling_size_MHz": 1176, "highest_NQR_line_MHz": 252}, "Se": {"Vzz_1e21_V_per_m2": 4.24, "asymmetry": 0.88}, "S": {"Vzz_1e21_V_per_m2": 0.47, "asymmetry": 0.0, "Vzz_axis": "along c (towards a neighbouring Hf)", "isotope": "33S", "quadrupole_coupling_size_MHz": 0.781, "highest_NQR_line_MHz": 0.391}}}, "ground_state": {"method": "r²SCAN+rVV10", "program": "dft", "energy_above_hull_meV_per_atom": 73, "magnetic_order": "none"}, "notes_on_the_results": {"notes": ["By Löwdin's projections, S's p orbital along the axis of Vzz holds 1.55 electrons, and the two across it 1.61 each on average. These counts move charge from anions to cations, so they compare only between sites with like neighbours, and to about 0.03 electron. In our tests an imbalance of under 0.2 electron followed the gradient poorly.", "Where the asymmetry is near 1, Vzz's sign and axis say little.", "The remaining notes are on the crystal's structure and ground state.", "At its size, the gap in r²SCAN+rVV10 is typically 20 to 40% too narrow, by our tests, and can be under half the real one."]}, "run_times": {"this_property": ["r²SCAN+rVV10 single point with electric field gradients (5 atoms, 288 k-points): 8 s on 4 vCPUs (AMD EPYC).", "r²SCAN+rVV10 single point (5 atoms, 288 k-points): 12 s on 4 vCPUs (AMD EPYC).", "Together these used 80 vCPU-seconds."]}}